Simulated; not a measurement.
{"fragment": "SiH4", "formula": "SiH4", "covered_by": "Br*, 12 in the cell, or 8.8 a nm²", "face": "C54-TiSi₂(111)", "about": "Part of a network of reactions for the thermal atomic layer deposition of TiSi2 on itself. The slab was cut from the crystal at rev-vdW-DF2's lattice (a = 4.805, b = 8.267, c = 8.541 Å), and is 6.9 Å thick, with its lowest 42% of atoms held and Si outermost. In rev-vdW-DF2 it had the lowest surface energy of 26 endings of 9 low-index faces that aren't polar, each in its smallest cell, at chemical potentials midway between those of the film's equilibria with its two neighbouring solids. In rev-vdW-DF2's tests of this slab with Cl, CO and an adatom, a finer k-mesh than the energies' moved an energy of adsorption by up to 0.01 eV (1.1%), a wider cell (where the site was the same) by 0.006 eV (0.5%), and more held layers by 0.04 eV (3.5%), where the percentages are of those energies' mean size. The film is taken to be this form of the crystal, though it may grow in another, or be amorphous.", "method": "Plane-wave PAW DFT in our DFT code. rev-vdW-DF2 made the structures and vibrations, from starts that learned potentials proposed, and r²SCAN+rVV10, optB88-vdW and RPBE are single points on those structures. optB88-vdW is close kin to rev-vdW-DF2, so their agreement shows little. RPBE has no dispersion, so it binds large fragments too weakly, to the slab and to each other. A star marks what is adsorbed. Energies are electronic, with no zero-point energy unless they say so. PET-MAD ran with D3 dispersion. The slab is Ti24Si48, with its lowest 30 atoms held, in a cell of 1.36 nm² by 27.5 Å, with a dipole correction. Its k-mesh is 2×2 shifted for structures and 3×3 for energies, which are extrapolated from a Gaussian smearing of 0.2 eV. Each energy had a search for lower electronic states. rev-vdW-DF2's also tested for a magnet, and the other methods have spin only where it found one. In a bond or a structure the slab's atoms are marked (s) and the layer's (l), and z is from the slab's highest atom under the layer alone. Atoms count as bonded within 1.22 times the sum of their covalent radii plus 0.1 Å, and hollows of different stacking aren't told apart. Wavenumbers are with the slab held still, so by the reduced mass the stretch of a bond to one of its atoms is too low, by up to about half where that atom is much the lighter. The layer is held still too, so the stretch of a heavy atom's bond to one of its light atoms can be several times too low. The layer's copies are spectators, and whatever the equation names is added to them. Every structure has that same count, which stay whole on the slab but are arranged anew, and its energy is taken against the layer alone, as its own search arranged it, which needn't be the lowest way. What is added can squeeze the spectators into the rest of a small cell, which can cost more than on a wide face at this coverage. Only a metal atom that is added, bare or in a complex, may bond to spectators, and not if one of its ligands is their like. Any other bond to one counts as another species, and so as another step. Whether such a layer would form, or last at a process's temperature, isn't tested here.", "the_layer_alone_in_rev-vdW-DF2": {"copies_by_their_bonds": {"Br to 1 Si and 1 Ti": 5, "Br to 1 Si": 4, "Br to 1 Si and 2 Ti": 2, "Br to 2 Si and 1 Ti": 1}, "it_rebuilds_the_face": "It moves atoms of the slab by up to about 1.8 Å."}, "known_errors": ["Against 9 binding energies of H, O and small molecules on Ru, Rh and Ir, derived from measurements, the mean absolute error was 0.33 eV (29% of the mean size) in rev-vdW-DF2, 0.49 (43%) in r²SCAN+rVV10, 0.33 (29%) in optB88-vdW and 0.29 (25%) in RPBE. In rev-vdW-DF2, all of them were too strong. RPBE's error is mostly that of NH₃ and two alkanes, which it binds too weakly or not at all. In rev-vdW-DF2, 7 differences between them of over 0.2 eV (0.61 on average) were 25% off, and 100% had the right sign. So rev-vdW-DF2 missed our pass mark (0.2 eV and 25%, with differences under 50% off and 85% right in sign). Trends between faces are barely tested. No measured case had a halogen, a precursor or a large ligand, or was on Mo or a compound.", "That check is of clean faces. Among spectators only two values were checked, water's binding among O on Ru and CO's barrier to burning among O on Rh (with 0.44 of a layer, against the measured 0.5), and the mean absolute error was 0.18 eV (20% of the mean size) in rev-vdW-DF2, 0.33 (37%) in r²SCAN+rVV10, 0.18 (21%) in optB88-vdW and 0.27 (30%) in RPBE. These are too few for a pass.", "A lower arrangement may exist. A fragment that is no step's reactant has seldom had such a start.", "Of 161 random states and tops on covered faces, a search twice as long from another seed found one lower by over 0.1 eV for 29 (18%), by 1.12 eV at most, and only a higher one for 25. It found one for 1 of the 2 that had none.", "In 14 random cases with no spin in the narrower cells, VASP's r²SCAN+rVV10 gave the saddles' heights over their two ends within 0.008 eV of this program's on average (1.0% of their mean size), and 0.04 eV at worst."], "search": "The learned potential PET-MAD relaxed 56 starts, and then 64 changes to the lowest. The starts brought the free molecule down onto the layer or into a hole in it, or took its poses from the clean face, so a lower form may lie behind a barrier. One more had DFT's state on the clean face, held while the spectators settled. Some were set aside, as one of the slab's atoms left its site (7 starts); it bonded to a spectator (1 start); a spectator rose out of contact with the slab (1 start). Another learned potential relaxed the lowest again. DFT relaxed 6 of the proposed structures.", "reaction": "SiH4(g) → SiH4*", "its_energy_eV": {"covered": {"rev-vdW-DF2": -0.23, "r²SCAN+rVV10": -0.23, "optB88-vdW": -0.31, "RPBE": 0.17, "range": "0.48 eV, 204% of their mean size (0.08 eV without RPBE)", "signs": "differ, but only by RPBE's"}}, "in_rev-vdW-DF2": {"bonded": "it lies clear of the slab", "bonds_to_the_slab_Å": "none, and the nearest contact is 3.77 Å", "own_bonds_Å": {"Si1–H2": 1.49, "Si1–H3": 1.49, "Si1–H4": 1.49, "Si1–H5": 1.49}, "bader_charge_e": -0.0, "bader_charges_e": {"Si1": 2.62, "H2": -0.66, "H3": -0.65, "H4": -0.65, "H5": -0.65}, "work_function_eV": {"the_layer_alone": 5.26, "with_it": 5.26}, "wavenumbers_cm-1": "45 53 64 96 112 147 880 884 887 945 948 2159 2167 2177 2181", "to_the_nearest_spectators_Å": ["H2–Br(l) 3.35", "H2–Br(l) 3.46", "Si1–Br(l) 3.77"], "structure_Å": "Si1 0.00 0.00 3.74; H2 0.38 -1.05 2.74; H3 -1.44 0.34 3.57; H4 0.83 1.22 3.51; H5 0.24 -0.52 5.12; Br(l) 1.17 -4.24 2.11; Br(l) -1.25 -2.61 0.13; Br(l) -0.51 1.07 0.16"}, "notes": ["So that value says nothing of the layer's effect, and isn't given."], "doubts": ["Some of these results are doubtful; see the notes after them."], "notes_on_the_results": {"doubts": ["SiH4*, with the layer, moves an atom of the slab by about 1.92 Å, so it doesn't simply lie on the face as that was cut.", "In rev-vdW-DF2 1 of 6 starts of SiH4* didn't stay as they were. The lowest of those moved an atom of the surface by 2.9 Å, 0.29 eV below the given state, which may be short-lived.", "The layer itself may not last. In rev-vdW-DF2 a structure of it in which one of the slab's atoms left its site lay 0.65 eV lower, and was set aside."]}, "run_times": ["a search for a fragment's layers with the learned potential PET-MAD (96 atoms): 2,700 s on 16 vCPUs (AMD EPYC).", "anneals by molecular dynamics, and relaxations with a learned potential, and not DFT (84 atoms): 110 s on one shared H100.", "relaxations with a learned potential, and not DFT, 2 runs (84 to 89 atoms): 2 to 3 s each on one shared H100.", "rev-vdW-DF2 relaxation of a slab in our DFT code, 11 runs (84 to 89 atoms): 79 to 664 s each on 16 vCPUs (AMD EPYC, Intel Xeon).", "rev-vdW-DF2 single point on a slab in our DFT code, with a search for lower electronic states, 6 runs (84 to 89 atoms): 42 to 482 s each on 16 vCPUs (AMD EPYC, Intel Xeon).", "a search for a fragment's poses with the learned potential PET-MAD (77 atoms): 201 s on 16 vCPUs (AMD EPYC).", "a search for a fragment's poses among spectators with the learned potential PET-MAD (89 atoms): 563 s on 16 vCPUs (AMD EPYC).", "a search for spectators' places around a held fragment with the learned potential PET-MAD (89 atoms): 236 s on 16 vCPUs (AMD EPYC).", "r²SCAN+rVV10 single point on a slab in our DFT code, with a search for lower electronic states, 3 runs (84 to 89 atoms): 161 to 465 s each on 16 vCPUs (AMD EPYC, Intel Xeon).", "optB88-vdW single point on a slab in our DFT code, with a search for lower electronic states, 3 runs (84 to 89 atoms): 57 to 64 s each on 16 vCPUs (Intel Xeon).", "RPBE single point on a slab in our DFT code, with a search for lower electronic states, 3 runs (84 to 89 atoms): 35 to 98 s each on 16 vCPUs (AMD EPYC, Intel Xeon).", "rev-vdW-DF2 force constants of an adsorbate by finite differences in our DFT code (89 atoms): 596 s on 16 vCPUs (Intel Xeon)."]}